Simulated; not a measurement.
{"formula": "Cu2Cl3", "space_group": "Cc", "property": "electric field gradients and quadrupole couplings", "method": {"name": "r²SCAN+U (U = 3 eV on Cu)", "program": "dft", "known_error": "In our tests on 74 crystals, none a known magnet or with a U, 83 quadrupole couplings lay typically 10% from the measured ones, but small ones can be far off, and in four salts with nearly degenerate d orbitals Fe's Mössbauer splittings were mostly 1.6 to 3 times too large."}, "notes": ["The gradients are for atoms at rest. Vzz is the tensor's principal value of largest size. A coupling is the size of eQVzz/h, for the isotope's tabulated quadrupole moment Q (Stone, IAEA, INDC(NDS)-0833, 2021). A site's number counts its element's sites in the structure's order.", "The gradients are those of the magnetic state, whose order, uneven filling of the orbitals or slight distortion can give a site a gradient or an asymmetry that the structure's symmetry forbids. Where it makes a site's atoms differ, the largest is given. An NQR line leaves out the hyperfine field of that order, which would split it.", "The remaining notes are on the crystal's structure and ground state.", "In our tests on five chlorides and bromides, the gap in r²SCAN with a U was up to 1.5 eV too narrow.", "r²SCAN+U can choose the wrong magnetic order, or give one to a crystal that really has none."], "caution": "Some of these results are doubtful; see the notes after them.", "values": {"sites": {"Cu1": {"Vzz_1e21_V_per_m2": -7.68, "asymmetry": 0.13, "Vzz_axis": "at 80° to its shortest bond (to Cl)", "isotope": "63Cu", "quadrupole_coupling_size_MHz": 40.8, "highest_NQR_line_MHz": 20.5}, "Cu2": {"Vzz_1e21_V_per_m2": -6.81, "asymmetry": 0.2, "Vzz_axis": "at 79° to its shortest bond (to Cl)", "isotope": "63Cu", "quadrupole_coupling_size_MHz": 36.2, "highest_NQR_line_MHz": 18.2}, "Cl1": {"Vzz_1e21_V_per_m2": -9.29, "asymmetry": 0.3, "isotope": "35Cl", "quadrupole_coupling_size_MHz": 18.4, "highest_NQR_line_MHz": 9.31}, "Cl2": {"Vzz_1e21_V_per_m2": -14.2, "asymmetry": 0.89, "isotope": "35Cl", "quadrupole_coupling_size_MHz": 28.0, "highest_NQR_line_MHz": 15.8}, "Cl3": {"Vzz_1e21_V_per_m2": -10.9, "asymmetry": 0.6, "isotope": "35Cl", "quadrupole_coupling_size_MHz": 21.5, "highest_NQR_line_MHz": 11.4}}}, "structure": {"cell": {"a": 6.285, "b": 11.275, "c": 6.438, "beta": 107.21}, "sites": [["Cu", "4a", 0, 0.0705, 0], ["Cu", "4a", 0.0592, 0.2761, 0.5045], ["Cl", "4a", 0.1536, 0.0848, 0.3637], ["Cl", "4a", 0.1503, 0.4139, 0.3057], ["Cl", "4a", 0.1755, 0.2383, 0.8656]], "relaxed_in": "r²SCAN+U (U = 3 eV on Cu)", "starting_structure": "a calculated one from the Alexandria database"}, "ground_state": {"method": "r²SCAN+U", "program": "dft", "energy_above_hull_meV_per_atom": 50, "magnetic_order": "ferromagnetic"}, "notes_on_the_results": {"notes": ["By Löwdin's projections, Cu1's d orbitals hold 9.64 electrons, and dxy + dx²−y² − (dxz + dyz)/2 − dz² is −0.28, with z along the axis of Vzz; Cu2's d orbitals hold 9.65 electrons, and dxy + dx²−y² − (dxz + dyz)/2 − dz² is −0.26, with z along the axis of Vzz. These counts move charge from anions to cations, so they compare only between sites with like neighbours, and to about 0.03 electron. A positive imbalance makes Vzz more positive, but uneven p orbitals, which aren't counted, often outweigh it.", "Where the asymmetry is near 1, Vzz's sign and axis say little.", "The remaining notes are on the crystal's structure and ground state.", "The crystal's relaxation moved far from the starting structure.", "Another structure of this formula, one built by analogy with a form of Ag₂Cl₃, in space group P-1, lies 44 meV per atom below the crystal.", "The electrons with a U may settle in several states, and this is the lowest that a search found in this cell."]}, "run_times": {"this_property": ["r²SCAN+U single point with electric field gradients (10 atoms, 192 k-points, spin-polarised): 58 s on 16 vCPUs (Intel Xeon).", "r²SCAN+U single point (10 atoms, 192 k-points, spin-polarised): 51 s on 16 vCPUs (Intel Xeon).", "Together these used 29 vCPU-minutes."]}}